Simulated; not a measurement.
{"formula": "Eu2IrGa3", "space_group": "P6_3/mmc", "property": "electric field gradients and quadrupole couplings", "method": {"name": "r²SCAN", "program": "dft", "known_error": "These runs use the DFT code's usual PAW data, as the ground state did."}, "notes": ["The gradients are for atoms at rest. Vzz is the tensor's principal value of largest size. A coupling is the size of eQVzz/h, for the isotope's tabulated quadrupole moment Q (Stone, IAEA, INDC(NDS)-0833, 2021).", "Spin–orbit coupling is left out, which can move the gradients at and beside Eu and Ir. In our tests it moved some heavy elements' by next to nothing, and Bi's in Bi₂Se₃ by over half.", "We haven't compared a gradient at Eu with measurement, so the known error doesn't cover it.", "The gradients are those of the magnetic state, whose order, uneven filling of the orbitals or slight distortion can give a site a gradient or an asymmetry that the structure's symmetry forbids. Where it makes a site's atoms differ, the largest is given. An NQR line leaves out the hyperfine field of that order, which would split it.", "The remaining notes are on the crystal's structure and ground state.", "r²SCAN puts Eu's filled 4f levels too high, which narrows the gap of a compound of divalent Eu or closes it, and its volume can be 5% too small.", "r²SCAN can choose the wrong magnetic order in a metal."], "caution": "Some of these results are doubtful; see the notes after them.", "values": {"sites": {"Eu": {"Vzz_1e21_V_per_m2": 11.1, "asymmetry": 0.05, "isotope": "151Eu", "quadrupole_coupling_size_MHz": 242, "highest_NQR_line_MHz": 72.6}, "Ir": {"Vzz_1e21_V_per_m2": -4.85, "asymmetry": 0.34, "Vzz_axis": "along c", "isotope": "191Ir", "quadrupole_coupling_size_MHz": 95.6, "highest_NQR_line_MHz": 48.7}, "Ga": {"Vzz_1e21_V_per_m2": -8.47, "asymmetry": 0.06, "isotope": "69Ga", "quadrupole_coupling_size_MHz": 35.0, "highest_NQR_line_MHz": 17.5}}}, "structure": {"cell": {"a": 5.634, "c": 8.651}, "sites": [["Eu", "4f", "1/3", "2/3", 0.0526], ["Ir", "2a", 0, 0, 0], ["Ga", "6h", 0.8406, 0.6812, 0.25]], "relaxed_in": "r²SCAN", "starting_structure": "a measured one from the Crystallography Open Database"}, "ground_state": {"method": "r²SCAN", "program": "dft", "energy_above_hull_meV_per_atom": 0, "magnetic_order": "antiferromagnetic", "kind_of_order_is_decided_in_this_method": false}, "notes_on_the_results": {"notes": ["By Löwdin's projections in the DFT code, Ir's d orbitals hold 8.00 electrons, and dxy + dx²−y² − (dxz + dyz)/2 − dz² is +0.15, with z along the axis of Vzz. These counts move charge from anions to cations, so they compare only between sites with like neighbours, and to about 0.03 electron. A positive imbalance makes Vzz more positive, but uneven p orbitals, which aren't counted, often outweigh it.", "The gradient at Ir is less sure than the known error says.", "At Eu and Ga, a coarser mesh of k-points may change the gradient by up to a quarter, or by 0.04 × 10²¹ V/m² where it is small.", "The remaining notes are on the crystal's structure and ground state.", "The magnetic order is undecided, since the lowest states are too close to rank with confidence.", "Spin–orbit coupling takes the ground state's density of states at the Fermi level from 0.81 to 0.99 per eV per atom. So large a change may come from a sharp peak, and is then unreliable."]}, "run_times": {"this_property": ["r²SCAN single point with electric field gradients (24 atoms, 400 k-points, spin-polarised): 2.5 min on 16 vCPUs (Intel Xeon).", "r²SCAN single point with electric field gradients on a coarser k-mesh as a check (24 atoms, 200 k-points, spin-polarised): 71 s on 16 vCPUs (Intel Xeon).", "r²SCAN single point (24 atoms, 300 k-points, spin-polarised): 4.5 min on 16 vCPUs (AMD EPYC).", "Together these used 2.2 vCPU-hours."]}}